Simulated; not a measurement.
{"formula": "LiIrF6", "space_group": "R-3", "property": "infrared spectrum", "method": {"name": "r²SCAN, from the harmonic vibrations at Γ and the Born charges, with those charges from Berry phases, and with the electronic permittivity in HSE06", "program": "dft", "known_error": "In our tests of r²SCAN on 200 measured infrared and Raman lines of 41 crystals, half of the frequencies were within 1.6% and nine in ten within 7%, soft ones worst, but no intensity was compared with a measurement; none of those tests was on a magnet."}, "notes": ["In our tests HSE06's electronic permittivity was 5% below the measured one in MnO, and 7 to 25% below PBEsol+U's in four oxides.", "By symmetry, the optical modes are 3Ag + 3Eg, seen in Raman spectra alone; and 4Au + 4Eu, seen in infrared spectra alone.", "Only a few kinds of bond are examined in naming a mode's motion, so it may also stretch others.", "The magnetic order has less symmetry than the atoms, and the modes are averaged over its domains, so any splitting that it causes is left out.", "The lines are at their harmonic, transverse frequencies. Stability away from Γ wasn't calculated. Intensities are areas, averaged over directions and for a mole of the formula as it's written. A relative one has the largest as 100, and is null where symmetry forbids the line. Brackets give the direction of the field that is absorbed. Only the main shares of the kinetic energy are given.", "The values leave out spin–orbit coupling.", "The remaining notes are on the crystal's structure and ground state.", "The magnetic orders were compared without spin–orbit coupling, which is strong on Ir, and can change which is lowest.", "r²SCAN can choose the wrong magnetic order, or give one to a crystal that really has none."], "caution": "The crystal's structure or ground state is in some doubt; see the notes after the results.", "structure": {"cell": {"a": 4.995, "c": 13.638}, "sites": [["Li", "3a", 0, 0, 0], ["Ir", "3b", 0, 0, 0.5], ["F", "18f", 0.0133, 0.3753, 0.2477]], "relaxed_in": "r²SCAN", "starting_structure": "a measured one from the Crystallography Open Database"}, "values": {"infrared_active_lines": 8, "strongest_line_cm-1": 617, "its_intensity_km_per_mol": 773, "total_intensity_km_per_mol": 2309, "highest_polar_longitudinal_frequency_cm-1": 698, "lines": [{"frequency_cm-1": 108, "symmetry": "Eg", "relative_intensity": null, "raman_active": true, "kinetic_energy": "F 100%", "motion": "turns IrF₆ groups"}, {"frequency_cm-1": 150, "symmetry": "Ag", "relative_intensity": null, "raman_active": true, "kinetic_energy": "F 100%", "motion": "turns IrF₆ groups"}, {"frequency_cm-1": 212, "symmetry": "Eu (⊥ c)", "relative_intensity": 7, "raman_active": false, "kinetic_energy": "F 95%", "motion": "bends IrF₆ groups"}, {"frequency_cm-1": 231, "symmetry": "Eg", "relative_intensity": null, "raman_active": true, "kinetic_energy": "F 100%", "motion": "bends IrF₆ groups"}, {"frequency_cm-1": 250, "symmetry": "Au (∥ c)", "relative_intensity": 8, "raman_active": false, "kinetic_energy": "F 80%, Li 20%", "motion": "bends IrF₆ groups"}, {"frequency_cm-1": 257, "symmetry": "Ag", "relative_intensity": null, "raman_active": true, "kinetic_energy": "F 100%", "motion": "bends IrF₆ groups"}, {"frequency_cm-1": 262, "symmetry": "Au (∥ c)", "relative_intensity": 12, "raman_active": false, "kinetic_energy": "F 78%, Ir 18%", "motion": "bends IrF₆ groups"}, {"frequency_cm-1": 268, "symmetry": "Eu (⊥ c)", "relative_intensity": 23, "raman_active": false, "kinetic_energy": "F 51%, Li 33%, Ir 15%", "motion": "bends IrF₆ groups"}, {"frequency_cm-1": 316, "symmetry": "Au (∥ c)", "relative_intensity": 38, "raman_active": false, "kinetic_energy": "Li 74%, F 23%"}, {"frequency_cm-1": 319, "symmetry": "Eu (⊥ c)", "relative_intensity": 65, "raman_active": false, "kinetic_energy": "Li 61%, F 34%"}, {"frequency_cm-1": 494, "symmetry": "Eg", "relative_intensity": null, "raman_active": true, "kinetic_energy": "F 100%", "motion": "stretches Ir–F antisymmetrically"}, {"frequency_cm-1": 617, "symmetry": "Eu (⊥ c)", "relative_intensity": 100, "raman_active": false, "kinetic_energy": "F 83%, Ir 16%", "motion": "stretches Ir–F antisymmetrically"}, {"frequency_cm-1": 628, "symmetry": "Au (∥ c)", "relative_intensity": 45, "raman_active": false, "kinetic_energy": "F 81%, Ir 18%", "motion": "stretches Ir–F antisymmetrically"}, {"frequency_cm-1": 671, "symmetry": "Ag", "relative_intensity": null, "raman_active": true, "kinetic_energy": "F 100%", "motion": "stretches Ir–F symmetrically"}]}, "ground_state": {"method": "r²SCAN", "program": "dft", "energy_above_hull_meV_per_atom": 0, "magnetic_order": "antiferromagnetic"}, "notes_on_the_results": {"notes": ["The Born charges, as means over directions and each element's atoms, are 1.40 for Li, 4.14 for Ir and −0.92 for F. A line's dipole needn't follow from the mean Born charges, since their principal values run from −1.86 to −0.43 for F.", "The remaining notes are on the crystal's structure and ground state.", "In its magnetic order, a distortion strains the crystal by up to 1.0% and shifts atoms by up to 0.03 Å, which is averaged out in the structure that is given.", "Without a U, the gap in r²SCAN of a compound with moments on an open d shell can be several times too narrow.", "By the formula's charges, its Ir has four 5d electrons, and in an octahedron spin–orbit coupling usually leaves such an ion with no moment (J = 0). So the real crystal may well have no moments on Ir, and no order of them. In our tests K₂OsBr₆ and Ba₂YIrO₆ kept their moments even with the coupling, though both are really non-magnetic (Warzanowski et al., doi:10.1103/PhysRevB.108.125120, 2023; and Hammerath et al., arXiv:1707.06027, 2017)."]}, "run_times": {"this_property": ["r²SCAN finite-difference Γ-point phonons with their ground state (32 atoms, 112 k-points, spin-polarised): 52 min on 16 vCPUs (AMD EPYC).", "r²SCAN single point with Berry-phase polarisation, 49 runs (32 atoms, 175 k-points, spin-polarised): 49 s to 2.8 min each on 16 vCPUs (AMD EPYC), summing to 2.0 h.", "HSE06 single point (32 atoms, 24 k-points, spin-polarised): 61 s on 16 vCPUs (AMD EPYC).", "HSE06 DFPT permittivity and Born charges with their ground state (32 atoms, 24 k-points, spin-polarised): 99 min on 32 vCPUs (AMD EPYC).", "Together these used 98 vCPU-hours."]}}